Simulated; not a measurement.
{"formula": "Ag3Sn2Ge3P6", "space_group": "I-43m", "property": "point defect", "of": {"defect": "O on P's site"}, "method": {"name": "r²SCAN supercell at one k-point, searched from several starting structures in PBEsol, corrected for its size, and set against HSE06's band edges", "program": "VASP 6.6.1, with our DFT code for the band edges and the permittivity, and pydefect 0.10.1 for the correction", "known_error": "Twenty donors' levels were 0.15 eV from measured ones on average, but the seven deeper than 0.1 eV were 0.4 off and the worst 1.4; formation energies were 0.5 eV off for Schottky and Frenkel pairs, nearly all in halides, and a like calculation of neutral oxygen vacancies was 0.8 eV off."}, "notes": ["Charges from +1 to −1 were calculated, in a supercell of 56 atoms whose images lie 10.5 Å apart. There, at one mean-value k-point, away from Γ, VASP relaxed eleven defect structures with PBEsol, and then, with r²SCAN, the best at each charge that the defect held. A relaxation stops, often at its first step in the second functional, once it is predicted to gain under 4 meV more in the first or 8 meV in the second, and that gain is counted. One that runs out of steps may have up to 50 meV left. The size correction (after Kumagai and Oba) uses a static permittivity of 19.5, from our DFT code's perturbation theory with r²SCAN. That functional gives this crystal a direct gap of only 0.35 eV, so the permittivity is a rough one, from a coarse k-mesh that avoids the points of high symmetry.", "O₂ is taken as no richer than at 1000 K and 1 bar, and all else is at 0 K.", "Only the nearest neighbours are listed, so longer bonds may be left out."], "caution": "The crystal's structure or ground state is in some doubt; see the notes after the results.", "values": {"host_band_gap_eV": 0.5, "stable_charges": [0, -1], "transition_levels": [{"charges": "0/-1", "above_valence_band_eV": 0.02, "below_conduction_band_eV": 0.48, "kind": "shallow acceptor"}], "formation_energy_with_fermi_level_at_valence_band_top_eV": {"+1": 2.24, "0": 2.22, "-1": 2.24}, "formation_energy_with_fermi_level_in_mid_gap_eV": 1.99, "growth_for_these_energies": {"favours_the_defect": "most", "chemical_potentials_from_elements_at_0_K_eV": {"O": -3.2, "P": -0.17}, "in_equilibrium_with": ["elemental Ag", "elemental Ge", "elemental Sn", "solid Sn₃(PO₄)₂ from the Materials Project"]}}, "structure": {"cell": {"a": 10.541}, "sites": [["Ag", "12e", 0.1941, 0, 0], ["Sn", "8c", 0.2064, 0.2064, 0.2064], ["Ge", "12d", 0.25, 0.5, 0], ["P", "24g", 0.1253, 0.1253, 0.6341]], "relaxed_in": "r²SCAN", "starting_structure": "a measured one from the Crystallography Open Database"}, "ground_state": {"method": "r²SCAN", "program": "our DFT code", "energy_above_hull_meV_per_atom": 0, "magnetic_order": "none"}, "notes_on_the_results": {"notes": ["Aligned by the mean electrostatic potential, HSE06's valence-band top lies 0.08 eV below r²SCAN's, and its conduction-band bottom 0.09 eV above r²SCAN's, whose gap is 0.33 eV with the supercell's settings. These values leave out spin–orbit coupling, which hardly changes the ground state's gap. Unless it is said below, a deep level stays put while those edges move, so its depth changes by that edge's shift.", "The level (0/−1) is shallow: no deeper state of its hole was found by a search that began in PBEsol, and a hydrogen-like model with a calculated band mass of 0.64 free-electron masses binds it by roughly 0.023 eV. No positive state was found to be stable in the gap (though +1 misses by only 0.02 eV).", "At a charge of −1, it has 1 Ge at 1.79 Å and 1 Sn at 2.18 Å, where P had 2 Ge at 2.34 Å, 1 Ag at 2.60 Å and 1 Sn at 2.62 Å (of which 1 Ag is now 2.85 Å away and 1 Ge is now 2.93 Å away), and lies 0.9 Å off the site.", "At a charge of +1 it or the atoms near it can rearrange, but the best such structure that was found misses being stable by 0.02 eV where it comes nearest: it has 2 Ge at 1.90 Å and 1 Sn at 2.56 Å, where P had 2 Ge at 2.34 Å, 1 Ag at 2.60 Å and 1 Sn at 2.62 Å (of which 1 Ag is now 3.49 Å away), and lies 0.6 Å off the site.", "The remaining notes are on the crystal's structure and ground state.", "The ground state's band edges weren't searched for again with spin–orbit coupling, so its gap with that may be too wide.", "In r²SCAN, a gap as narrow as this crystal's is often half the real one, or less."]}, "run_times": {"this_property": ["Our DFT code, r²SCAN single point (28 atoms, 3×3×3 k-mesh): 25 s on 4 vCPUs (AMD EPYC).", "Our DFT code, HSE06 single point with band energies (28 atoms, 3×3×3 k-mesh, bands at 4 k-points): 2.5 min on 32 vCPUs (AMD EPYC).", "Our DFT code, r²SCAN single point with band energies (28 atoms, 32 k-points, bands at 4 k-points): 43 s on 4 vCPUs (AMD EPYC).", "Our DFT code, r²SCAN DFPT permittivity and Born charges with their ground state (28 atoms, 3×3×3 k-mesh): 13 min on 16 vCPUs (AMD EPYC).", "Our DFT code, r²SCAN DFPT Γ-point phonons with their ground state (28 atoms, 3×3×3 k-mesh): 43 min on 16 vCPUs (AMD EPYC).", "pydefect, finite-size charge corrections, 10 runs: 2 to 3 s each on 4 vCPUs (Intel Xeon), summing to 21 s.", "Its runs, timed or not, include those on the perfect crystal, and any on an element, but not those behind its hull of competing phases."]}}